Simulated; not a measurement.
{"formula": "Cs2U2O7", "space_group": "C2/m", "property": "surface energy and band edges", "of": {"face": "(0 1 0)", "termination": "Cs2U2O7, with Cs2U2O7 at 2.17 Å beneath it as cut"}, "method": {"name": "r²SCAN on a slab, with HSE06 for the band edges that are marked so", "program": "dft", "known_error": "In our tests on ten faces, ionisation energies were on average 0.4 eV off in HSE06 and 0.8 in r²SCAN, and up to 1.1 and 1.7 too low (MgO), and seven faces' affinities 0.3 and 0.4 eV off on average, and up to 0.9 and 1.2; the surface energy is untested."}, "notes": ["The cut breaks 15.9 Cs–O (3.07 to 3.61 Å) and 4.0 U–O (2.26 Å) bonds per nm², for the two new faces together.", "The slab is bare and stoichiometric. A learned potential (PET-OMat) chose its cut and starting positions, from which r²SCAN relaxed it, with its middle held. A reconstruction may have been missed.", "The remaining notes are on the crystal's structure and ground state.", "Where empty 5f levels set the gap, that in r²SCAN can be far narrower than a hybrid functional's, and we haven't tested it against measurement.", "With spin–orbit coupling a gap in r²SCAN is usually too narrow, so it needn't be nearer the real one than the gap without."], "structure": {"cell": {"a": 14.574, "b": 4.338, "c": 7.552, "beta": 113.6}, "sites": [["Cs", "4i", 0.3977, 0, 0.5846], ["U", "4i", 0.1473, 0, 0.9917], ["O", "2a", 0, 0, 0], ["O", "4i", 0.089, 0, 0.7241], ["O", "4i", 0.1997, 0, 0.2591], ["O", "4i", 0.3094, 0, 0.0044]], "relaxed_in": "r²SCAN", "starting_structure": "a calculated one from the Materials Project", "slab": {"atoms": 88, "thickness_A": 17.4, "surface_cell": {"a": 7.55, "b": 13.47, "gamma": 82.7}}}, "values": {"surface_energy_J_per_m2": 0.51, "ionisation_energy_eV": 4.57, "electron_affinity_eV": 2.64, "ionisation_energy_hse06_eV": 5.45, "electron_affinity_hse06_eV": 1.93, "gap_at_face_eV": 1.93, "tensile_surface_stress_averaged_over_directions_N_per_m": 0.4, "outer_atoms_move_out_from_slab_middle_A": {"Cs": -0.2, "U": -0.08, "O": {"least": -0.39, "greatest": 0.24}}}, "ground_state": {"method": "r²SCAN", "program": "dft", "energy_above_hull_meV_per_atom": 7, "magnetic_order": "none"}, "notes_on_the_results": {"notes": ["The band edges in HSE06 rest on its gap for the crystal, of 3.52 eV. Spin–orbit coupling, which is left out, may narrow this gap, as it does those of UO₃'s forms by 0.4 to 1.0 eV (Wei et al., 2025). Without it, HSE06's gaps for four of those are 0.3 to 1.3 eV wider than the measured ones. A uranyl group also absorbs light from about 2.5 eV (Skrodzki et al., 2018, Sci. Rep. 8, 11629), by an excitation within the group, which a band gap leaves out.", "The values leave out spin–orbit coupling, which takes the crystal's gap from 1.93 to 1.40 eV, and can move both band edges.", "The remaining notes are on the crystal's structure and ground state.", "The crystal lies 7 meV per atom above another structure of this formula, one built by analogy with a form of Ba₂U₂O₇, in space group Imma."]}, "run_times": {"this_property": ["The learned potential PET-OMat, first guess at the structure, which DFT may not use (11 atoms): 8 s on 4 vCPUs (AMD EPYC).", "The learned potential PET-OMat, screening and relaxations of candidate slabs, 3 runs (at most 128 atoms): from 59 s (1 face) to 6.8 min (15 faces) on 16 vCPUs, summing to 9.3 min.", "r²SCAN relaxation in a fixed cell, 6 runs (cell with vacuum): from 16 s (22 atoms, 8 k-points, 5 steps) to 93 s (88 atoms, 6 k-points, 6 steps) on 16 vCPUs (AMD EPYC), summing to 3.5 min.", "r²SCAN single point, 8 runs: from 10 s (11 atoms, 72 k-points) to 43 s (55 atoms, 2 k-points, cell with vacuum) on 4 vCPUs (AMD EPYC), summing to 3.4 min.", "r²SCAN single point, 4 runs (cell with vacuum): from 21 s (33 atoms, 15 k-points) to 61 s (88 atoms, 6 k-points) on 16 vCPUs (AMD EPYC), summing to 2.2 min.", "r²SCAN single point with band energies, 3 runs (cell with vacuum): from 34 s (33 atoms, 15 k-points, bands at 32 k-points) to 95 s (88 atoms, 6 k-points, bands at 17 k-points) on 16 vCPUs (AMD EPYC), summing to 2.8 min.", "r²SCAN single point with band energies, 2 runs (11 atoms, bands at 1 k-point): 10 s (48 k-points) and 10 s (36 k-points) on 4 vCPUs (AMD EPYC).", "HSE06 single point with band energies (11 atoms, 48 k-points, bands at 3 k-points): 2.0 min on 16 vCPUs (AMD EPYC).", "HSE06 single point, 3 runs (cell with vacuum): from 3.7 min (22 atoms, 9 k-points) to 10 min (55 atoms, 2 k-points) on 16 vCPUs (AMD EPYC), summing to 20 min.", "Together these used 11 vCPU-hours.", "These runs were for 3 cuts of its faces together."]}}